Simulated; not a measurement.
{"film": "amorphous In–Ga–Zn oxide (In:Ga:Zn = 1:3:2)", "defect": "an oxygen vacancy", "method": "Plane-wave PAW DFT in VASP 6.6.1, with the potentials In_d, Ga_d_GW, Zn, O and H, at 450 eV, in a periodic amorphous cell of about 72 metal atoms, made self-consistent at the one k-point (¼, ¼, ¼). Each run begins with a rough one in PBEsol, which in a charged cell gives a BRMIX warning, as it starts from neutral atoms. Every run is a single point at a structure that r²SCAN relaxed in our DFT code, in a cell that a learned potential had quenched. A defect's structure is a minimum from a search about one site. It needn't be the lowest there, nor its charge the stable one. The cell has one defect for about 100 O, and a uniform background cancels any charge. Its O are matched to the perfect film's by the least movement, which also names any vacant site, and a distance from the defect is from the nearest of that site and its H. r²SCAN and LAK are meta-GGAs, and HSE06 is a screened hybrid. A hyperfine coupling, as ESR or ENDOR sees it, is between the cell's one unpaired electron and a nucleus, with the atoms at rest, scalar relativity and no spin–orbit coupling. It has an isotropic (Fermi contact) part and a dipolar one, and its principal values include both. The core's polarisation is included for O, and left out for the metals. The nuclear g-factors are 5.586 for ¹H, −0.758 for ¹⁷O, 1.231 for ¹¹⁵In, 1.344 for ⁶⁹Ga and 0.350 for ⁶⁷Zn, from PySCF's table. An atom's spin is that within its own sphere, so the atoms' spins add up to less than one, and H's small sphere holds only about 37% of a neutral H atom's. The spread is the share of the atoms over which the spin lies, by the participation ratio of their spins' sizes. The pattern's standard deviation is that in field of all the ESR lines together, resolved splittings included, from the couplings of all the cell's In, Ga and H, taken as those isotopes, over all directions, at a g of 2 and in a much greater field. It isn't one line's width, and where one nucleus gives most of it, ESR may see separate lines. In, Ga and Zn count as bonded to O within 2.65, 2.35 and 2.5 Å, and to H within 2.45, 2.2 and 2.25, and H to O within 1.3.", "film's_making": "The film is modelled by 8 cubic, periodic and stoichiometric cells of 168 atoms, with no surface and no hydrogen of their own. A learned potential cooled each from a melt, at 10 K/ps from 1,900 to 700 K, at no pressure. r²SCAN relaxed the cells to zero pressure, though a cube keeps a shear stress of about 1 GPa, and aged them: it put a vacancy (neutral, and +2) or a proton at each O, or a hydride beside each metal atom, relaxed, undid that and relaxed again, and kept any form that was over 0.04 eV lower with no O–O or metal–metal bond. A wider search can still find lower ones. A sputtered or ALD film isn't made so, and its structure may differ.", "known_errors": "Such a form is almost never the stable one, and many sites have none. Of about 2,100, 99% lay over the mean of the two neighbouring charges in HSE06, and a neutral H atom by 1.7 to 3.2 eV. In eight small radicals in r²SCAN, each element's largest principal values were on average within 3% of those of PySCF with all electrons. In another, whose spin lies in a p orbital of O, r²SCAN's isotropic part there was 50% too large, and HSE06's 4%. At a Zn with spin in its d shell, the core's term that is left out can exceed the isotropic coupling. In six defects' cells in r²SCAN, four k-points moved the largest isotropic coupling by at most 3%, though in three the gap closed, so a larger cell, which wasn't tried, might not hold the electron so. LAK's and HSE06's values are at r²SCAN's structure, and would differ at their own. No second code has repeated a film.", "lab_check": "Against the largest principal values at ten nuclei, of interstitial Zn in ZnSe, H in CaF₂, muonium in MgO and the radicals ZnH, GaO and InO, HSE06's median miss was 5%, with eight within 30%, which passes our bars of 15% and three quarters. r²SCAN's was 5%, and LAK's 6%. But the only Ga and In among them, in GaO and InO, were 46 and 68% too small in HSE06, 30 and 44% in r²SCAN, and 10 and 12% in LAK. We found no measured coupling of a vacancy, or in a film.", "series": "Hyperfine couplings: oxygen vacancies in amorphous In–Ga–Zn oxide (In:Ga:Zn = 1:3:2)", "cell": {"name": "cell 7, site 104, from a later search", "atoms_with_no_defect": "In12 Ga36 Zn24 O96", "side_Å": 12.93, "film's_density_g/cm³": 5.48}, "charge": "+1", "metals_about_the_vacant_site_in_the_perfect_film": "Ga2Zn", "atoms_within_4_Å_of_the_defect_or_described_below,_by_their_numbers_in_this_cell,_xyz_in_Å": "the vacant site: 0.00 0.00 0.00; Ga 32: 1.44 -0.71 0.45; O 91: 1.83 0.11 2.03; O 76: -0.48 1.92 -2.02; O 72: 1.13 -2.55 0.67; Zn 56: -2.57 -0.36 1.23; Ga 37: 1.33 1.66 -2.17; Ga 13: -2.10 1.93 -1.09; O 103: -1.65 0.78 2.50; O 161: -3.01 0.58 -0.36; O 137: 3.13 -0.64 -0.38; O 121: 2.43 2.04 -0.73; Ga 42: -1.05 2.44 1.93; O 166: 1.48 0.04 -2.97; O 128: -1.75 3.11 0.30; O 108: 0.70 2.85 2.08; Zn 53: 2.65 -1.30 -2.28; Ga 43: 0.63 -3.61 -0.77; Zn 66: 2.41 2.04 2.05; O 116: -2.75 -2.20 1.44; O 96: -1.18 -3.58 -0.86; In 11: 2.50 -0.94 3.61; In 7: 5.06 -2.19 -0.48; Zn 65: 0.86 -3.49 2.38", "electrons": "one more than O²⁻, OH⁻, H⁻ and H₂ need", "spin's_spread": {"r²SCAN": 0.023, "LAK": 0.024, "HSE06": 0.02}, "atom_with_the_most_spin_in_its_sphere": {"r²SCAN": "Ga 32", "LAK": "Ga 32", "HSE06": "Ga 32"}, "nuclei,_which_are_any_H_and_the_atoms_with_the_most_spin_or_contact_density": [{"nucleus": "⁶⁹Ga of atom 32", "neighbours": "O at 1.82, 1.88 and 1.89 Å; nearest metal Zn at 3.05 Å", "from_the_defect_Å": 1.66, "in_the_perfect_film": "O at 1.80, 1.83, 1.84 and 1.85 Å; nearest metal Ga at 2.85 Å", "moved_from_there_Å": 0.31, "spin_in_s,_p_and_d": {"r²SCAN": "0.151 0.126 0.001", "LAK": "0.154 0.122 -0.001", "HSE06": "0.159 0.128 0.004"}, "isotropic_coupling_MHz": {"r²SCAN": 2949, "LAK": 3050, "HSE06": 3077}, "principal_values_MHz": {"r²SCAN": [2870, 2872, 3105], "LAK": [2968, 2970, 3213], "HSE06": [2995, 2997, 3239]}}, {"nucleus": "¹⁷O of atom 72", "neighbours_(and_how_many_O_each_metal_has)": "Ga at 1.86 Å (4 O), Ga at 1.88 Å (3 O), Zn at 1.97 Å (4 O)", "from_the_defect_Å": 2.87, "in_the_perfect_film": "Ga at 1.83 Å (4 O), Ga at 1.85 Å (4 O), Zn at 1.96 Å (4 O)", "moved_from_there_Å": 0.13, "spin_in_s,_p_and_d": {"r²SCAN": "0.009 0.052 0.000", "LAK": "0.009 0.058 0.000", "HSE06": "0.009 0.050 0.000"}, "isotropic_coupling_MHz": {"r²SCAN": -79, "LAK": -80, "HSE06": -82}, "principal_values_MHz": {"r²SCAN": [-68, -69, -101], "LAK": [-69, -69, -102], "HSE06": [-71, -72, -104]}}, {"nucleus": "¹⁷O of atom 137", "neighbours_(and_how_many_O_each_metal_has)": "Ga at 1.89 Å (3 O), Ga at 1.91 Å (4 O), Zn at 2.07 Å (4 O), In at 2.48 Å (6 O)", "from_the_defect_Å": 3.22, "in_the_perfect_film": "Ga at 1.84 Å (4 O), Ga at 1.90 Å (5 O), Zn at 2.00 Å (4 O)", "moved_from_there_Å": 0.28, "spin_in_s,_p_and_d": {"r²SCAN": "0.006 0.048 0.000", "LAK": "0.006 0.049 0.000", "HSE06": "0.006 0.048 0.000"}, "isotropic_coupling_MHz": {"r²SCAN": -52.5, "LAK": -53.0, "HSE06": -55.5}, "principal_values_MHz": {"r²SCAN": [-42.6, -42.7, -72.3], "LAK": [-43.4, -43.8, -71.9], "HSE06": [-45.2, -45.6, -75.7]}}, {"nucleus": "¹¹⁵In of atom 11", "neighbours": "O at 2.01, 2.04, 2.06 and 2.10 Å; nearest metal Zn at 2.88 Å", "from_the_defect_Å": 4.49, "in_the_perfect_film": "O at 2.02, 2.04, 2.05 and 2.08 Å; nearest metal Zn at 2.87 Å", "moved_from_there_Å": 0.25, "spin_in_s,_p_and_d": {"r²SCAN": "0.008 0.004 0.000", "LAK": "0.007 0.004 0.000", "HSE06": "0.008 0.004 0.000"}, "isotropic_coupling_MHz": {"r²SCAN": 258, "LAK": 219, "HSE06": 234}, "principal_values_MHz": {"r²SCAN": [253, 254, 268], "LAK": [214, 214, 229], "HSE06": [229, 229, 244]}}, {"nucleus": "⁶⁷Zn of atom 65", "neighbours": "O at 1.91, 1.94, 1.97 and 2.07 Å; nearest metal Zn at 2.81 Å", "from_the_defect_Å": 4.31, "in_the_perfect_film": "O at 1.92, 1.92, 1.96 and 2.07 Å; nearest metal Zn at 2.79 Å", "moved_from_there_Å": 0.13, "spin_in_s,_p_and_d": {"r²SCAN": "0.003 0.002 0.001", "LAK": "0.002 0.002 0.001", "HSE06": "0.002 0.002 0.001"}, "isotropic_coupling_MHz": {"r²SCAN": 11.7, "LAK": 10.2, "HSE06": 10.7}, "principal_values_MHz": {"r²SCAN": [11.0, 11.4, 12.8], "LAK": [9.4, 9.8, 11.3], "HSE06": [10.1, 10.3, 11.7]}}, {"nucleus": "¹¹⁵In of atom 7", "neighbours": "O at 2.11, 2.12, 2.17, 2.20, 2.23 and 2.48 Å; nearest metal Ga at 3.01 Å", "from_the_defect_Å": 5.54, "in_the_perfect_film": "O at 2.08, 2.13, 2.17, 2.21 and 2.21 Å; nearest metal Ga at 3.04 Å", "moved_from_there_Å": 0.12, "spin_in_s,_p_and_d": {"r²SCAN": "0.002 0.001 0.001", "LAK": "0.002 0.000 0.001", "HSE06": "0.002 0.001 0.001"}, "isotropic_coupling_MHz": {"r²SCAN": 63.2, "LAK": 47.7, "HSE06": 47.9}, "principal_values_MHz": {"r²SCAN": [61.8, 61.8, 66.0], "LAK": [46.2, 46.3, 50.6], "HSE06": [46.3, 46.5, 50.9]}}], "ESR_pattern's_standard_deviation_mT": {"whole": {"r²SCAN": 121.1, "LAK": 124.1, "HSE06": 125.4}, "without_the_nucleus_that_adds_most": {"r²SCAN": 27.7, "LAK": 23.3, "HSE06": 24.7}}, "run_times": ["r²SCAN single point with spin, and hyperfine couplings, in VASP (167 atoms): 2,849 s on 16 vCPUs (AMD EPYC).", "LAK single point with spin, and hyperfine couplings, in VASP (167 atoms): 2,084 s on 16 vCPUs (AMD EPYC).", "HSE06 single point with spin, and hyperfine couplings, in VASP (167 atoms): 3,321 s on 32 vCPUs (Intel Xeon)."]}